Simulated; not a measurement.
{"formula": "RhF3", "space_group": "C2/c", "property": "band gap", "method": {"name": "HSE06, without phonons or spin–orbit coupling, but for the values that name the coupling", "program": "dft", "known_error": "In our tests on 13 compounds of Ru, Rh or Os without moments, to which it gave under 2.3 eV, HSE06's gap was always wider than the measured one, by 0.35 eV on average."}, "notes": ["Coordinates of k are in the reciprocal axes of the conventional cell."], "values": {"band_gap_eV": 2.36, "gap_type": "indirect", "valence_top_at": "zone-boundary point k = (1, 0, 0)", "conduction_bottom_at": "Γ", "least_direct_gap_eV": 2.46, "least_direct_gap_at": "Γ", "band_gap_with_spin_orbit_eV": 2.34}, "structure": {"cell": {"a": 16.143, "b": 5.112, "c": 5.355, "beta": 105.53}, "sites": [["Rh", "8f", 0.1219, 0.2452, 0.8732], ["F", "4c", 0.25, 0.25, 0], ["F", "4e", 0, 0.8554, 0.25], ["F", "8f", 0.0973, 0.4189, 0.1781], ["F", "8f", 0.1429, 0.0905, 0.5598]], "relaxed_in": "r²SCAN", "starting_structure": "a guess, made by putting other elements into another crystal's structure, and relaxing or resizing it with learned potentials"}, "ground_state": {"method": "r²SCAN", "program": "dft", "energy_above_hull_meV_per_atom": 100, "band_gap_eV": 0.61, "magnetic_order": "none"}, "notes_on_the_results": {"notes": ["The gap with spin–orbit coupling is HSE06's, less the 0.02 eV that the coupling takes from the gap in r²SCAN on this structure.", "The remaining notes are on the crystal's structure and ground state.", "The crystal lies 100 meV per atom above another structure of this formula, a measured one (COD 2310599) in space group R-3c."]}, "run_times": {"this_property": ["HSE06 single point with band energies (16 atoms, 72 k-points, bands at 4 k-points): 53 s on 16 vCPUs (Intel Xeon).", "r²SCAN+SOC single point with band energies (16 atoms, 72 k-points, with a search for the band edges over many further k-points): 17 s on 16 vCPUs (Intel Xeon).", "Together these used 19 vCPU-minutes.", "Of these, the runs added for a study of the band edges with spin–orbit coupling (methods run: r²SCAN+SOC) used 4.5 vCPU-minutes.", "A calculation may also rest on runs that weren't added for it."]}}